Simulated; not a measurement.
{"formula": "HgCd3Cl8", "space_group": "R-3m", "property": "point defect", "of": {"defect": "Hg vacancy"}, "method": {"name": "HSE06 supercell at one k-point, with the atoms held where r²SCAN+rVV10 left them after a search in PBEsol, and corrected for its size", "program": "VASP 6.6.1, with our DFT code for the band gap and the permittivities, and pydefect 0.10.1 for the correction"}, "notes": ["Charges from +2 to −2 were calculated, in a supercell of 48 atoms whose images lie 10.6 Å apart. There, at one mean-value k-point, away from Γ, VASP relaxed 26 defect structures with PBEsol, and then, with r²SCAN+rVV10, the best at each charge that the defect held. A relaxation stops, often at its first step in the second functional, once it is predicted to gain under 4 meV more in the first or 8 meV in the second, and that gain is counted. One that runs out of steps may have up to 50 meV left. The size correction (after Kumagai and Oba) uses a static permittivity of 4.0 to 8.5 by axis.", "At a charge of 0 or above, the vacancy's holes can bond the anions around it in many ways. So further starting structures brought those anions together, or moved one towards the empty site. The most promising new structures, if any, were also relaxed in r²SCAN+rVV10, and count where it finds them clearly lower. A still lower one isn't ruled out.", "Only the nearest neighbours are listed, so longer bonds may be left out.", "The remaining notes are on the crystal's structure and ground state.", "The gap of a halide in r²SCAN+rVV10 is typically 25 to 35% too narrow, by our tests."], "caution": "Some of these results are doubtful; see the notes after them.", "structure": {"cell": {"a": 7.7, "c": 17.432}, "sites": [["Hg", "3a", 0, 0, 0], ["Cd", "9e", 0.5, 0, 0], ["Cl", "6c", 0, 0, 0.2511], ["Cl", "18h", 0.1641, 0.8359, 0.5838]], "relaxed_in": "r²SCAN+rVV10", "starting_structure": "a calculated one from the Alexandria database"}, "values": {"host_band_gap_eV": 3.78, "stable_charges": [1, 0, -2], "transition_levels": [{"charges": "+1/0", "above_valence_band_eV": 0.31, "below_conduction_band_eV": 3.47}, {"charges": "0/-2", "above_valence_band_eV": 1.46, "below_conduction_band_eV": 2.32}]}, "ground_state": {"method": "r²SCAN+rVV10", "program": "our DFT code", "energy_above_hull_meV_per_atom": 8, "magnetic_order": "none"}, "notes_on_the_results": {"notes": ["VASP then ran HSE06 on five of the defect's structures and on the perfect cell, with the atoms held. Those are the states that were stable in r²SCAN or might become so, and the hybrid hasn't tested any other charge. The valence-band top is the perfect cell's highest level, moved by r²SCAN's step from its k-point to the true top, and the gap of 3.8 eV is HSE06's by our DFT code. These values leave out spin–orbit coupling, which narrows the ground state's gap by 0.04 eV.", "As the Fermi level rises through the gap, the defect's charge goes from +1 to 0, then −2. (+1/0) lies 0.31 eV above the valence-band top and 3.47 eV below the conduction-band bottom. (0/−2) lies 1.46 eV above the valence-band top and 2.32 eV below the conduction-band bottom. It takes more than one electron at once (negative U), and there the charge −1 lies 0.27 eV higher.", "Counting from the valence-band top, the study from r²SCAN+rVV10's energies, in the same gap, has (+1/0) at 0.54 eV; (0/−2) at 1.32 eV.", "At a charge of −2, its 6 nearest Cl (at first 2.68 Å away) move about 0.1 Å outwards. At a charge of 0, one Cl atom nearby moves 2.2 Å, into the empty site, and then has 1 Cl at 2.07 Å. At a charge of +1, with one unpaired electron and 91% of the atoms' spin on three Cl, one Cl atom nearby moves 2.4 Å, into the empty site, and then has 2 Cl at 2.10 to 2.54 Å.", "At a charge of 0, HSE06 leaves a force of 0.8 eV/Å, net of any in the perfect cell, on an atom, so that state might gain up to some tenths of an eV by relaxing.", "In the study in r²SCAN, the last hole at a charge of +1 is bound hardly more deeply, if at all, than one that traps itself in the perfect crystal, which gains 0.43 eV with its self-interaction avoided. So it may belong or pass to the host, and that charge may not be stable. HSE06 often makes so wide a gap too narrow, by a few tenths of an eV or, in the widest, by over 2 eV, so levels may lie further from one edge or both than is given, and one just inside the true gap may be missed."], "on_the_method": {"known_error": "This sort of defect wasn't checked systematically, but donors' levels deeper than 0.1 eV were 0.3 eV from measured ones on average, and anion vacancies' 0.5 eV."}}, "run_times": {"this_property": ["Our DFT code, r²SCAN single point, 2 runs (12 atoms): 9 s (50 k-points) and 17 s (5×5×5 k-mesh) on 4 vCPUs (Intel Xeon).", "Our DFT code, r²SCAN single point with band energies, 3 runs (12 atoms): from 5 s (50 k-points, bands at 4 k-points) to 10 s (50 k-points, bands at 49 k-points) on 4 vCPUs, summing to 23 s.", "Our DFT code, HSE06 single point with band energies (12 atoms, 50 k-points, bands at 1 k-point): 35 s on 16 vCPUs (AMD EPYC).", "Our DFT code, r²SCAN DFPT Γ-point phonons, permittivity and Born charges with their ground state (12 atoms, 4×4×4 k-mesh, further k-points of its own for the field's response): 29 s on 16 vCPUs (AMD EPYC).", "pydefect, finite-size charge corrections, 27 runs: 2 to 3 s each on 4 vCPUs, summing to 65 s.", "Its runs, timed or not, include those on the perfect crystal, and the semilocal search for the defect's structures."]}}